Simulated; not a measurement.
{"series": "Ions by the loss of NHMe2 from MH3(NHMe2), in the gas", "what_changes": "the central atom, M", "about": "These values are gathered from the members' own records, and the series may have further members that aren't given here. A pair of members is compared in the methods that have both. The methods disagree on it if two put it in opposite orders, each by more than any stated margin, and it's otherwise too close to tell if one is within that margin. Signs are counted likewise. A percentage is null where the mean size is within the margin. Agreement between methods doesn't show that they're right.", "quantities": [{"quantity": "the threshold at 0 K of dissociative ionisation, in eV", "methods_and_checks": ["A threshold is the least energy that an electron has to bring for the parts at rest, with no barrier or resonance calculated, and a negative one means that the step gives out energy. Single points in PySCF, in a triple-zeta basis with diffuse functions (quadruple zeta for CCSD(T)), on ωB97X-D3(BJ) structures, with a shared spin–orbit shift and, unless the value is vertical, zero-point energy. A member may never have been made. Each ion has the lowest form that any start reached. Other isomers weren't searched for, and may lie lower. The check that follows covers only the members that are marked as within it. On 16 measured thresholds of dissociative ionisation (of halomethanes, three hydrides and three carbonyls), ωB97M-V is off by a mean of 0.25 eV (2.1%), which passes the limit of 3% that was set beforehand, as do its trends."], "members": [{"member": "e⁻ + BH3(NHMe2) → BH3⁺ + HNMe2 + 2 e⁻", "ωB97M-V": 13.36, "PBE0-D3(BJ)": 13.35, "r²SCAN-D4": 13.28, "B2GP-PLYP-D3(BJ)": 13.3, "CCSD(T)": 13.51}, {"member": "e⁻ + AlH3(NHMe2) → AlH3⁺ + HNMe2 + 2 e⁻", "ωB97M-V": 11.71, "PBE0-D3(BJ)": 11.59, "r²SCAN-D4": 11.57, "B2GP-PLYP-D3(BJ)": 11.67, "CCSD(T)": 11.84}, {"member": "e⁻ + GaH3(NHMe2) → GaH3⁺ (as loosely held pieces) + HNMe2 + 2 e⁻", "note": "GaH3⁺ has 1 stretched or broken Ga–H bond (2.17 Å). Without the long bond, its pieces are GaH2 (Hirshfeld charge +0.82) and H (Hirshfeld charge +0.18). So this value isn't comparable with an intact ion's.", "ωB97M-V": 11.27, "PBE0-D3(BJ)": 11.14, "r²SCAN-D4": 11.26, "B2GP-PLYP-D3(BJ)": 11.22, "CCSD(T)": 11.4}, {"member": "e⁻ + InH3(NHMe2) → InH3⁺ (as loosely held pieces) + HNMe2 + 2 e⁻", "note": "InH3⁺ has 1 stretched or broken In–H bond (2.45 Å). Without the long bond, its pieces are InH2 (Hirshfeld charge +0.85) and H (Hirshfeld charge +0.15). So this value isn't comparable with an intact ion's.", "ωB97M-V": 10.54, "PBE0-D3(BJ)": 10.34, "r²SCAN-D4": 10.42, "B2GP-PLYP-D3(BJ)": 10.42, "CCSD(T)": 10.57}], "agreement": {"margin": 0.05, "all methods": {"on_each_member's_sign": {"agree": 4, "disagree": 0}, "on_each_pair's_order": {"agree": 6, "disagree": 0}}, "PBE0-D3(BJ) against ωB97M-V": {"on_each_member's_sign": {"agree": 4, "disagree": 0}, "on_each_pair's_order": {"agree": 6, "disagree": 0}, "mean_difference": -0.115, "mean_absolute_difference_as_percent_of_the_mean_size": 1.0, "mean_absolute_difference_in_changes_between_members_as_percent_of_their_mean_size": 6.5}, "r²SCAN-D4 against ωB97M-V": {"on_each_member's_sign": {"agree": 4, "disagree": 0}, "on_each_pair's_order": {"agree": 6, "disagree": 0}, "mean_difference": -0.0875, "mean_absolute_difference_as_percent_of_the_mean_size": 0.7, "mean_absolute_difference_in_changes_between_members_as_percent_of_their_mean_size": 4.8}, "B2GP-PLYP-D3(BJ) against ωB97M-V": {"on_each_member's_sign": {"agree": 4, "disagree": 0}, "on_each_pair's_order": {"agree": 6, "disagree": 0}, "mean_difference": -0.0675, "mean_absolute_difference_as_percent_of_the_mean_size": 0.6, "mean_absolute_difference_in_changes_between_members_as_percent_of_their_mean_size": 2.8}, "CCSD(T) against ωB97M-V": {"on_each_member's_sign": {"agree": 4, "disagree": 0}, "on_each_pair's_order": {"agree": 6, "disagree": 0}, "mean_difference": 0.11, "mean_absolute_difference_as_percent_of_the_mean_size": 0.9, "mean_absolute_difference_in_changes_between_members_as_percent_of_their_mean_size": 4.0}}}, {"quantity": "the threshold at 0 K of dissociative attachment, with the electron on what remains, in eV", "methods_and_checks": ["A threshold is the least energy that an electron has to bring for the parts at rest, with no barrier or resonance calculated, and a negative one means that the step gives out energy. Single points in PySCF, in a triple-zeta basis with diffuse functions (quadruple zeta for CCSD(T)), on ωB97X-D3(BJ) structures, with a shared spin–orbit shift and, unless the value is vertical, zero-point energy. A member may never have been made. Each ion has the lowest form that any start reached. Other isomers weren't searched for, and may lie lower. Thresholds of attachment aren't checked against measurements."], "members": [{"member": "e⁻ + AlH3(NHMe2) → AlH3⁻ + HNMe2", "ωB97M-V": 1.09, "PBE0-D3(BJ)": 0.88, "r²SCAN-D4": 0.84, "B2GP-PLYP-D3(BJ)": 1.08, "CCSD(T)": 1.02}, {"member": "e⁻ + GaH3(NHMe2) → GaH3⁻ + HNMe2", "ωB97M-V": 0.78, "PBE0-D3(BJ)": 0.69, "r²SCAN-D4": 0.65, "B2GP-PLYP-D3(BJ)": 0.87, "CCSD(T)": 0.81}, {"member": "e⁻ + InH3(NHMe2) → InH3⁻ + HNMe2", "ωB97M-V": 0.38, "PBE0-D3(BJ)": 0.3, "r²SCAN-D4": 0.26, "B2GP-PLYP-D3(BJ)": 0.47, "CCSD(T)": 0.39}], "agreement": {"margin": 0.05, "all methods": {"on_each_member's_sign": {"agree": 3, "disagree": 0}, "on_each_pair's_order": {"agree": 3, "disagree": 0}}, "PBE0-D3(BJ) against ωB97M-V": {"on_each_member's_sign": {"agree": 3, "disagree": 0}, "on_each_pair's_order": {"agree": 3, "disagree": 0}, "mean_difference": -0.127, "mean_absolute_difference_as_percent_of_the_mean_size": 16.9, "mean_absolute_difference_in_changes_between_members_as_percent_of_their_mean_size": 18.3}, "r²SCAN-D4 against ωB97M-V": {"on_each_member's_sign": {"agree": 3, "disagree": 0}, "on_each_pair's_order": {"agree": 3, "disagree": 0}, "mean_difference": -0.167, "mean_absolute_difference_as_percent_of_the_mean_size": 22.2, "mean_absolute_difference_in_changes_between_members_as_percent_of_their_mean_size": 18.3}, "B2GP-PLYP-D3(BJ) against ωB97M-V": {"on_each_member's_sign": {"agree": 3, "disagree": 0}, "on_each_pair's_order": {"agree": 3, "disagree": 0}, "mean_difference": 0.0567, "mean_absolute_difference_as_percent_of_the_mean_size": 8.4, "mean_absolute_difference_in_changes_between_members_as_percent_of_their_mean_size": 14.1}, "CCSD(T) against ωB97M-V": {"on_each_member's_sign": {"agree": 3, "disagree": 0}, "on_each_pair's_order": {"agree": 3, "disagree": 0}, "mean_difference": -0.01, "mean_absolute_difference_as_percent_of_the_mean_size": 4.9, "mean_absolute_difference_in_changes_between_members_as_percent_of_their_mean_size": 14.1}}}]}